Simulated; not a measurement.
{"formula": "Cr3C2", "space_group": "Pnma", "property": "the elastic constants, and the bulk, shear and Young's moduli", "method": {"name": "small strains, starting from the crystal as relaxed in revTPSS", "program": "VASP 6.6.1", "run_in": "revTPSS", "as_run": ["VASP strained the relaxed crystal, in revTPSS."], "in_general": "The cell is strained slightly along each independent direction, its atoms are relaxed, and the elastic constants are read from the stresses, in the ground state's own method and magnetic order. The moduli are Hill's means for a dense polycrystal at 0 K. They say how a perfect crystal gives at first, and nothing of when it yields or breaks. Our DFT code, VASP or ABINIT gives the forces and stresses, and our own scripts fit the constants to them. Outside our DFT code they also relax the atoms, and they correct VASP's stress for its cutoff."}, "notes": ["VASP strained the relaxed crystal, in revTPSS."], "values": {"bulk_modulus_in_GPa": 345, "shear_modulus_in_GPa": 191, "Young's_modulus_in_GPa": 483}, "structure": {"cell": {"a": 5.437, "b": 2.776, "c": 11.363}, "sites": [["Cr", "4c", 0.0111, 0.25, 0.0972], ["Cr", "4c", 0.1885, 0.25, 0.7265], ["Cr", "4c", 0.3688, 0.25, 0.9318], ["C", "4c", 0.094, 0.25, 0.2978], ["C", "4c", 0.2407, 0.25, 0.5485]], "relaxed_in": "revTPSS", "starting_structure": "a measured one from the Crystallography Open Database"}, "notes_on_the_results": {"notes": ["Elastic constants in GPa (atoms relaxed under strains of about 2%, x along a and y in the plane of a and b): C₁₁ = 527, C₁₂ = 238, C₁₃ = 244, C₂₂ = 595, C₂₃ = 234, C₃₃ = 556, C₄₄ = 253, C₅₅ = 144, C₆₆ = 268.", "A polycrystal, by Hill's mean: bulk modulus 345 GPa, shear modulus 191 GPa, Young's modulus 483 GPa, Poisson's ratio 0.27."]}, "run_times": {"this_calculation": ["The learned potential PET-OMat, finite-difference Hessian to precondition DFT's relaxation, 6 runs (20 atoms): 8 to 10 s each on 4 vCPUs (AMD EPYC), summing to 53 s.", "VASP, revTPSS relaxation in a fixed cell for the elastic constants, 6 runs (20 atoms, 1,155 k-points): from 67 min (5 steps) to 2.4 h (9 steps) on 32 vCPUs, summing to 9.5 h.", "Together these used 303 vCPU-hours."]}}